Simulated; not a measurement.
{"formula": "C3H7NO2", "space_group": "P2_12_12_1", "property": "Bader charges", "method": {"name": "r²SCAN+rVV10, with Bader's analysis of the density", "program": "our DFT code", "known_error": "In our tests on over 100 crystals, our DFT code's and VASP's mean charges of an element differed by 0.01 e in the median, and by about 0.3 e at most, in perchlorates, where our DFT code's match a calculation with all the electrons."}, "notes": ["Sites are numbered by element in the order of the structure's list, and are given only where an element's atoms differ by 0.05 e or more.", "A Bader charge is not an oxidation state: in a salt it's usually smaller, and in an alloy it also counts how the atoms share the space.", "Our own script averages the atoms' charges, and gives any maximum of the density on a bond between two like atoms of a non-metal or metalloid to those atoms.", "The remaining notes are on the crystal's structure and ground state.", "In a crystal of molecules, the gap in r²SCAN+rVV10 was typically 35 to 45% narrower than by G₀W₀ in our tests."], "caution": "The crystal's structure or ground state is in some doubt; see the notes after the results.", "values": {"mean_charges_e": {"C": 0.75, "H": 0.21, "O": -1.28, "N": -1.15}, "charges_of_unlike_sites_e": {"C1": 0.25, "C2": 0.25, "C3": 1.76, "H1": 0.5, "H2": 0.09, "H3": 0.53, "H4": 0.09, "H5": 0.09, "H6": 0.1, "H7": 0.05}, "mean_basin_volumes_Å3": {"C": 7.5, "H": 4.9, "O": 17.7, "N": 10.5}}, "structure": {"cell": {"a": 6.135, "b": 7.872, "c": 8.65}, "sites": [["C", "4a", 0.0425, 0.096, 0.0967], ["C", "4a", 0.2341, 0.4677, 0.5746], ["C", "4a", 0.1912, 0.0553, 0.2327], ["H", "4a", 0.0766, 0.3481, 0.396], ["H", "4a", 0.0943, 0.6736, 0.3645], ["H", "4a", 0.0849, 0.889, 0.9497], ["H", "4a", 0.1319, 0.1675, 0.0091], ["H", "4a", 0.1997, 0.5682, 0.6579], ["H", "4a", 0.27, 0.3487, 0.6333], ["H", "4a", 0.1298, 0.4963, 0.0004], ["O", "4a", 0.2414, 0.1814, 0.3173], ["O", "4a", 0.2527, 0.9063, 0.2515], ["N", "4a", 0.0385, 0.4395, 0.4781]], "relaxed_in": "r²SCAN+rVV10", "starting_structure": "a measured one, of the deuterated compound, from the Crystallography Open Database"}, "ground_state": {"method": "r²SCAN+rVV10", "program": "our DFT code", "energy_above_hull_meV_per_atom": 116, "magnetic_order": "none"}, "notes_on_the_results": {"notes": ["The remaining notes are on the crystal's structure and ground state.", "The crystal's relaxation moved far from the starting structure.", "Its volume ends 10% smaller and its cell's a ends 10% shorter than in the measured structure from which it began. The calculation leaves out thermal and zero-point expansion.", "Another structure of this formula, a measured one (COD 4501605) in space group Pna2_1, made of separate C₃H₇O₂N molecules whose atoms are bonded differently, lies 41 meV per atom below the crystal."]}, "run_times": {"this_property": ["Our DFT code, r²SCAN+rVV10 single point with Bader charges (52 atoms, 96 k-points): 26 s on 16 vCPUs (Intel Xeon)."]}}